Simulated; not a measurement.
{"material": "amorphous La₅₄Hf₄₆ oxide", "family": "amorphous high-κ oxides", "design": {"base": "Hf", "second": "La", "second_percent": 54, "third": null, "third_percent": 0, "fourth": null, "fourth_percent": 0, "nitrogen": 0}, "nominal_atomic_percent": {"Hf": 16.85, "La": 19.78, "O": 63.37}, "method": "One cell of this glass, which learned potentials quenched from the melt and DFT then relaxed. One cell's values scatter about the glass's. Springs kept the hot anions from pairing. So fast a quench leaves more disorder than a real glass has, and the composition may really crystallise or unmix. VASP then calculated the cells in r²SCAN+rVV10 at one k-point, without spin. A cell counts as relaxed if no force is over 0.15 eV/Å. A learned potential proposes how the ions follow a strain or a field, and directions in which it slides are pinned. That can leave one cell's modulus a fifth too high. The moduli are Voigt's averages, an upper bound. Neighbours are counted within 1.32 times the cation's usual distance to its three nearest anions, and their means are over the cations. The mean bond length averages each kind of bond's median. The formation energy is from the elements' crystals and molecules, whose runs had their own cutoff and k-meshes, with no correction. The electrons' responses are plain r²SCAN's. The spectrum is of independent electrons on a finer mesh, with the empty bands raised by HSE06's shift. Tauc's line is fitted where α is 30,000 to 200,000 per cm, and no gap is given where it ends well below the cells' lowest transitions. The index is at 633 nm, from ε∞ in a finite field, with that spectrum's dispersion.", "check_against_measurements": {"summary": "Against measurements on dense films and bulk glasses of oxides and oxynitrides, this method's mean error, and its root-mean-square error in a change, were: density 1% low and 5% (45 cases); Young's modulus 18% low and 21% (29 cases); index 1% high and 3% (34 cases); dielectric constant κ 3% low and 37% (76 cases); Tauc gap 13% low and 23% (31 cases, and 1 with no value). Over amorphous materials of all sorts, they were 1% high and 2% for 50 bond lengths, and 1% high and 13% for 53 coordination numbers. No formation energy or thermal conductivity was compared.", "properties": {"density": {"bar": "met", "least_change_taken_as_resolved": "12%"}, "Young's modulus": {"bar": "missed, with an error in a change of 21% (23% among films), against a bar of 11% and 64% for predicting no change", "least_change_taken_as_resolved": "26%"}, "refractive index": {"bar": "missed, with an error in a change of 4.1% among films, against a bar of 3.5% and 19% for predicting no change", "least_change_taken_as_resolved": "7%"}, "dielectric constant κ": {"bar": "missed, with an error in a change of 37% (45% among films), against a bar of 15% and 90% for predicting no change", "least_change_taken_as_resolved": "57%"}, "Tauc gap": {"bar": "missed, with an error in a change of 23%, against a bar of 9% and 39% for predicting no change", "least_change_taken_as_resolved": "26%"}, "mean bond length": {"bar": "missed, with an error in a change of 2.7% among films, against a bar of 2% and 22% for predicting no change", "least_change_taken_as_resolved": "4%"}, "mean coordination number": {"bar": "missed, with an error in a change of 13% (15% among films), against a bar of 10% and 69% for predicting no change", "least_change_taken_as_resolved": "17%"}}}, "known_limit": "In the comparison with measurements, five of nine films with much La or Zr had a calculated κ of 1.6 to 1.8 times the measured one, though two of LaLuO₃ had a third too little. So a rise in κ that comes from adding either may not be real.", "atoms_in_the_cell": {"Hf": 17, "La": 20, "O": 64}, "density_g_per_cm3": 7.071, "youngs_modulus_gpa": 87.721, "mean_coordination": 6.135, "mean_bond_length_angstrom": 2.285, "formation_energy_ev_per_atom": -3.727, "static_dielectric_constant": 19.388, "refractive_index": 2.007, "tauc_gap_ev": 5.448, "bulk_modulus_gpa": 89.014, "shear_modulus_gpa": 32.836, "electronic_dielectric_constant": 3.913, "hse06_gap_between_levels_at_gamma_ev": 5.048, "failures": [], "structure_from_the_learned_potential": {"cubic_cell_side_angstrom": 11.727, "positions_angstrom": {"Hf": [[8.263, 3.871, 11.112], [7.281, 5.088, 2.325], [1.187, 0.646, 8.186], [8.376, 1.935, 2.049], [10.214, 1.901, 5.671], [5.561, 8.826, 5.75], [2.077, 3.653, 11.341], [3.973, 1.722, 9.781], [5.966, 5.649, 7.618], [7.652, 10.259, 8.691], [10.1, 0.79, 10.847], [6.89, 8.145, 0.181], [10.832, 8.938, 0.007], [5.098, 5.107, 10.834], [3.027, 7.576, 0.173], [0.179, 6.054, 5.935], [11.479, 5.937, 11.615]], "La": [[1.709, 2.852, 5.542], [9.206, 7.108, 9.18], [6.58, 0.003, 11.722], [10.894, 4.424, 2.829], [10.439, 9.707, 6.268], [4.332, 9.746, 9.724], [0.857, 7.971, 2.918], [7.572, 11.314, 4.615], [3.755, 6.147, 4.204], [4.154, 9.796, 2.641], [9.004, 8.024, 3.238], [5.71, 3.09, 4.628], [11.129, 3.672, 8.623], [11.416, 11.38, 3.025], [4.79, 0.174, 6.892], [8.811, 5.267, 5.919], [2.187, 9.589, 6.196], [2.202, 6.257, 8.642], [7.36, 2.27, 8.063], [1.98, 11.545, 0.11]], "O": [[0.67, 4.451, 0.937], [4.482, 5.611, 8.973], [6.591, 1.35, 5.994], [0.84, 4.916, 10.113], [6.636, 4.168, 6.534], [10.413, 7.291, 5.129], [9.347, 2.576, 9.895], [9.773, 5.215, 10.712], [11.19, 7.526, 10.287], [9.312, 9.216, 8.272], [0.072, 2.019, 7.112], [6.731, 8.972, 9.886], [4.395, 0.393, 11.295], [8.583, 11.479, 10.087], [8.787, 5.473, 3.604], [5.176, 7.137, 11.409], [3.505, 9.536, 0.257], [6.818, 3.108, 2.666], [10.726, 6.484, 1.713], [0.999, 7.714, 0.502], [0.075, 1.529, 4.399], [10.819, 9.226, 1.971], [1.31, 4.712, 7.04], [8.99, 3.915, 1.368], [6.915, 10.08, 6.825], [1.28, 7.522, 6.808], [10.487, 5.804, 7.572], [3.207, 7.566, 2.224], [2.879, 11.695, 9.192], [9.423, 0.23, 6.351], [1.206, 5.961, 4.157], [5.07, 6.815, 6.288], [5.117, 10.728, 4.798], [1.899, 1.961, 0.579], [3.771, 8.508, 4.663], [4.234, 3.285, 11.064], [6.688, 4.869, 0.338], [4.991, 2.254, 8.21], [0.528, 10.662, 7.529], [6.068, 11.623, 9.032], [4.275, 9.548, 7.346], [7.61, 6.655, 7.534], [7.267, 0.31, 2.29], [7.621, 2.039, 0.042], [3.137, 5.508, 11.516], [7.414, 7.066, 1.751], [1.922, 10.667, 2.269], [9.554, 10.232, 4.14], [5.829, 5.338, 3.654], [8.894, 8.496, 11.5], [3.607, 3.824, 4.736], [10.979, 4.206, 5.176], [6.903, 4.451, 9.531], [0.558, 9.708, 4.589], [9.231, 3.148, 6.984], [7.018, 8.684, 4.411], [2.196, 2.611, 9.493], [9.1, 1.917, 3.95], [2.522, 0.848, 6.573], [11.694, 1.179, 9.75], [6.188, 9.649, 1.114], [10.083, 1.101, 1.12], [11.295, 10.78, 11.294], [2.802, 8.04, 9.889]]}}, "structure_relaxed_by_dft": {"cubic_cell_side_angstrom": 11.71, "positions_angstrom": {"Hf": [[8.239, 3.876, 11.103], [7.262, 5.086, 2.32], [1.207, 0.668, 8.181], [8.349, 1.928, 2.041], [10.197, 1.91, 5.661], [5.546, 8.803, 5.742], [2.084, 3.648, 11.327], [3.968, 1.715, 9.805], [5.951, 5.627, 7.606], [7.655, 10.24, 8.657], [10.096, 0.793, 10.824], [6.879, 8.113, 0.176], [10.833, 8.915, 0.001], [5.084, 5.106, 10.796], [3.021, 7.563, 0.174], [0.174, 6.054, 5.932], [11.46, 5.921, 11.609]], "La": [[1.69, 2.866, 5.518], [9.18, 7.081, 9.172], [6.605, 11.682, 11.686], [10.887, 4.405, 2.834], [10.431, 9.699, 6.268], [4.35, 9.699, 9.717], [0.875, 7.971, 2.933], [7.552, 11.295, 4.608], [3.74, 6.129, 4.208], [4.164, 9.788, 2.643], [8.991, 8.018, 3.216], [5.703, 3.067, 4.605], [11.101, 3.658, 8.62], [11.375, 11.365, 3.006], [4.785, 0.181, 6.902], [8.788, 5.267, 5.904], [2.193, 9.599, 6.197], [2.175, 6.245, 8.641], [7.368, 2.251, 8.068], [1.982, 11.5, 0.112]], "O": [[0.681, 4.433, 0.951], [4.446, 5.6, 8.94], [6.586, 1.338, 6.009], [0.826, 4.891, 10.113], [6.628, 4.163, 6.507], [10.398, 7.285, 5.116], [9.324, 2.576, 9.888], [9.756, 5.202, 10.702], [11.183, 7.497, 10.263], [9.308, 9.187, 8.265], [0.06, 2.008, 7.096], [6.754, 8.949, 9.869], [4.416, 0.383, 11.308], [8.59, 11.476, 10.032], [8.765, 5.463, 3.603], [5.156, 7.142, 11.361], [3.485, 9.528, 0.255], [6.8, 3.1, 2.651], [10.709, 6.47, 1.716], [0.993, 7.707, 0.498], [0.065, 1.54, 4.363], [10.807, 9.216, 1.963], [1.303, 4.703, 7.023], [8.966, 3.911, 1.363], [6.908, 10.055, 6.795], [1.294, 7.51, 6.779], [10.469, 5.805, 7.562], [3.216, 7.541, 2.216], [2.899, 11.671, 9.182], [9.404, 0.235, 6.347], [1.189, 5.928, 4.145], [5.047, 6.799, 6.268], [5.079, 10.721, 4.789], [1.942, 1.942, 0.568], [3.744, 8.505, 4.659], [4.225, 3.292, 11.066], [6.669, 4.888, 0.332], [5.01, 2.265, 8.26], [0.534, 10.672, 7.522], [6.08, 11.594, 9.015], [4.287, 9.524, 7.343], [7.58, 6.668, 7.506], [7.251, 0.296, 2.288], [7.59, 2.038, 0.039], [3.124, 5.51, 11.482], [7.384, 7.056, 1.761], [1.928, 10.654, 2.28], [9.539, 10.216, 4.133], [5.799, 5.32, 3.636], [8.891, 8.47, 11.506], [3.604, 3.806, 4.727], [10.955, 4.184, 5.177], [6.895, 4.498, 9.508], [0.561, 9.692, 4.591], [9.211, 3.149, 6.973], [6.984, 8.687, 4.378], [2.189, 2.602, 9.477], [9.075, 1.914, 3.938], [2.534, 0.883, 6.578], [11.68, 1.203, 9.735], [6.164, 9.62, 1.094], [10.068, 1.107, 1.116], [11.278, 10.77, 11.288], [2.784, 8.032, 9.874]]}}, "run_times": ["melt and quench on the learned potential PET-MAD-S 1.6 (with VASP's single points, to correct its pressure), 6 runs (101 atoms): 5,491 to 16,414 s each on 4 vCPUs (AMD EPYC, Intel Xeon).", "r²SCAN+rVV10 relaxation in VASP, 6 runs (101 atoms): 766 to 2,063 s each on 16 vCPUs (AMD EPYC, Intel Xeon).", "r²SCAN response to a field in VASP, 4 runs (101 atoms): 2,119 to 4,916 s each on 16 vCPUs (AMD EPYC, Intel Xeon).", "r²SCAN response to a field in VASP (again, by damped steps, as the Born charges had missed their sum rule), 2 runs (101 atoms): 3,139 to 5,193 s each on 16 vCPUs (AMD EPYC).", "r²SCAN+rVV10 force constants in VASP, 4 runs (101 atoms): 1,765 to 1,999 s each on 16 vCPUs (AMD EPYC, Intel Xeon).", "r²SCAN+rVV10 elastic constants in VASP, 6 runs (101 atoms): 2,030 to 3,718 s each on 16 vCPUs (AMD EPYC, Intel Xeon).", "HSE06 levels in VASP, 4 runs (101 atoms): 314 to 878 s each on 16 vCPUs (AMD EPYC).", "r²SCAN optical spectrum in VASP, 4 runs (101 atoms): 855 to 2,179 s each on 16 vCPUs (AMD EPYC, Intel Xeon)."]}